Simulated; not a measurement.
{"formula": "Cs4LiCa3Br12", "space_group": "Im-3m", "property": "plasma frequency and Fermi velocity", "method": {"name": "r²SCAN+rVV10", "program": "The DFT code and BoltzTraP2 26.3.1", "known_error": "In our tests on 28 metals, its plasma frequencies missed the measured ones by 13% in the median and were mostly too high, most of all in the magnets Fe and FeSn, at 1.7 and 2.6 times the measured."}, "notes": ["BoltzTraP2 interpolated the bands from 47 irreducible k-points. The sums over the Fermi surface are at 300 K, without spin–orbit coupling. The plasma frequency is Drude's, unscreened. All electrons are taken to have one mean free path λ, which isn't calculated. Correlations that make electrons heavier are left out.", "These are the figures of the magnetic order that is given, and can change much with that order.", "The remaining notes are on the crystal's structure and ground state.", "Without a U, r²SCAN+rVV10 can turn an insulating oxide or halide with moments into a metal.", "r²SCAN+rVV10 can give a metal moments that are too large, or that the real one lacks, and can choose the wrong order."], "caution": "The crystal's structure or ground state is in some doubt; see the notes after the results.", "structure": {"cell": {"a": 11.177}, "sites": [["Cs", "8c", 0.25, 0.25, 0.25], ["Li", "2a", 0, 0, 0], ["Ca", "6b", 0, 0.5, 0.5], ["Br", "12d", 0.25, 0, 0.5], ["Br", "12e", 0.2443, 0, 0]], "relaxed_in": "r²SCAN+rVV10", "starting_structure": "a calculated one from the Alexandria database"}, "values": {"plasma_frequency_eV": 0.74, "rms_fermi_velocity_1e5_m_per_s": 1.03, "resistivity_times_mean_free_path_1e-16_ohm_m2": 97.4, "spin_polarisation_of_current_percent": -83}, "ground_state": {"method": "r²SCAN+rVV10", "program": "dft", "energy_above_hull_meV_per_atom": 48, "magnetic_order": "ferromagnetic", "kind_of_order_is_decided_in_this_method": false}, "notes_on_the_results": {"notes": ["The mean plasma frequency is 0.21 eV for the majority spin and 0.71 eV for the minority spin, which add in squares. In these sums the two spins have 0.09 and 0.59 states per eV and atom, with root-mean-square velocities of 0.81 and 1.06 × 10⁵ m/s. With one relaxation time, the current's spin polarisation is 83%, in favour of the minority spin.", "The remaining notes are on the crystal's structure and ground state.", "The magnetic order is undecided, since the lowest states are too close to rank with confidence.", "The ground state's Fermi level lies less than 0.1 eV below a gap of about 5.2 eV, with 1 hole between them for every 20 atoms. A functional without exact exchange, or a high symmetry, can spread out a carrier that the real crystal traps."]}, "run_times": {"this_property": ["r²SCAN+rVV10 single point with band energies, 5 runs (20 atoms, 5×5×5 k-mesh, spin-polarised): from 20 s (bands at 10 k-points) to 1.8 min (bands at 320 k-points) on 16 vCPUs, summing to 4.3 min.", "BoltzTraP2, band interpolation and Boltzmann transport, 3 runs (20 atoms, 22 bands): from 6 s (10 irreducible k-points) to 7 s (20 irreducible k-points) on 4 vCPUs (AMD EPYC), summing to 19 s.", "Together these used 71 vCPU-minutes."]}}